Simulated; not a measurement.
{"film": "amorphous In–Ga–Zn oxide (In:Ga:Zn = 2:1:2)", "defect": "one added H", "method": "Plane-wave PAW DFT in VASP 6.6.1, with the potentials In_d, Ga_d_GW, Zn, O and H, at 450 eV, in a periodic amorphous cell of about 72 metal atoms, made self-consistent at the one k-point (¼, ¼, ¼). Each run begins with a rough one in PBEsol, which in a charged cell gives a BRMIX warning, as it starts from neutral atoms. Every run is a single point at a structure that r²SCAN relaxed in our DFT code, in a cell that a learned potential had quenched. A defect's structure is a minimum from a search about one site. It needn't be the lowest there, nor its charge the stable one. The cell has one defect for about 100 O, and a uniform background cancels any charge. Its O are matched to the perfect film's by the least movement, which also names any vacant site, and a distance from the defect is from the nearest of that site and its H. r²SCAN and LAK are meta-GGAs, and HSE06 is a screened hybrid. A shift is a core electron's binding energy, as XPS sees it, less its element's mean in the perfect cell. An initial-state shift has no hole, and is that of the depth of r²SCAN's 1s level, for the metals too. A shift with the hole comes from the cost in total energy of taking an electron from one atom's O 1s, In 3d, Ga 2p or Zn 2p shell and out of the cell, while the valence electrons relax, without spin, and the atoms and the other core electrons are held. That cost less the 1s level's depth is set against its mean over eight O, or two atoms of that metal, drawn at random from the perfect cell, and the difference is added to the initial-state shift. A defect's cell is aligned with the perfect one on the levels of the half of the atoms that lie furthest from the defect. The atoms described are any hydroxyl's O, the nearest metal to any H on metal and, where electrons are trapped, the nearby metal or pair of metals whose spheres gain most s electrons in r²SCAN. Beside an H, those must also match the metals that hold the electrons in our DFT code. If that leaves no O or no metal, the most changed one is added, which is that within 4 Å whose 1s level the defect moves most, up or down. In, Ga and Zn count as bonded to O within 2.65, 2.35 and 2.5 Å, and to H within 2.45, 2.2 and 2.25, and H to O within 1.3.", "film's_making": "The film is modelled by 7 cubic, periodic and stoichiometric cells of 161 atoms, with no surface and no hydrogen of their own. A learned potential cooled each from a melt, at 10 K/ps from 1,900 to 700 K, at no pressure. 1 more of this film's cells was dropped for beginning to crystallise. r²SCAN relaxed the cells to zero pressure, though a cube keeps a shear stress of about 1 GPa, and aged them: it put a vacancy (neutral, and +2) or a proton at each O, or a hydride beside each metal atom, relaxed, undid that and relaxed again, and kept any form that was over 0.04 eV lower with no O–O or metal–metal bond. A wider search can still find lower ones. A sputtered or ALD film isn't made so, and its structure may differ.", "known_errors": "An initial-state shift can have the wrong sign beside a defect: in our first 450 or so defects, r²SCAN's hole added 0.4 to 1.0 eV at a hydroxyl, and took 0.3 to 1.0 eV from a metal with trapped electrons, 0.2 ± 0.1 from a hydride's metal and 0.1 ± 0.2 from an O beside a vacancy. Beside a charged defect that was alone, with no free carriers, the shifts would be roughly 0.2 eV higher for each positive charge and lower for each negative one, which can be 100% of them, and that isn't added. The few drawn atoms leave the zero of the shifts with a hole unsure by about 0.04 eV, or 8% of a shift of 0.5 eV. In five defects' cells, a cutoff of 600 eV or four k-points moved r²SCAN's shifts by at most 0.01 eV, or 2% of their mean size. Between gases, such shifts were within about 5% of those of PySCF with all electrons, though each metal had only two or three gases. No larger cell was tried, and no second code has repeated a film.", "lab_check": "Against hydroxyls' measured O 1s shifts in eight crystalline hydroxides and oxyhydroxides, r²SCAN's were 14% (0.16 eV) off on average, mostly too small, which passes our bar of 25%. LAK's and HSE06's were 12% off. In amorphous InGaZnO₄, ZnGa₂O₄ and ZnAl₂O₄, seven separations of O 1s from a metal's line, less the same in that metal's own oxide, were 92% (0.23 eV) off in r²SCAN, which misses that bar, though the sources themselves scatter by 0.1 to 0.3 eV. The shifts of metal–metal bonds in GaSe and InSe had the right sign and were 33% too small, but are too few for a test. No shift at a vacancy or a hydride was checked.", "series": "XPS shifts: added H atoms in amorphous In–Ga–Zn oxide (In:Ga:Zn = 2:1:2)", "cell": {"name": "cell 2, site 93", "atoms_with_no_defect": "In28 Ga14 Zn28 O91", "side_Å": 12.71, "film's_density_g/cm³": 6.03}, "charge": "+1", "hydrogen_is": "a hydroxyl", "atoms_within_4_Å_of_the_defect_or_described_below,_by_their_numbers_in_this_cell,_xyz_in_Å": "H 161: 0.00 0.00 0.00; O 80: -0.54 -0.69 -0.45; O 97: 0.90 1.45 0.36; Ga 32: 2.24 0.31 0.86; In 1: -1.01 0.33 -2.19; O 83: 1.75 -1.48 0.99; In 6: 0.40 -2.62 -0.25; Zn 51: -0.39 2.26 1.61; Zn 53: -2.94 0.25 0.65; O 70: -1.91 1.14 2.17; O 134: -0.73 2.33 -1.99; O 96: -2.83 0.88 -1.22; O 73: 1.03 0.22 3.23; In 14: 0.79 3.24 -0.80; O 156: 3.50 0.17 -0.63; O 94: 1.99 -2.37 -1.79; O 153: 1.90 0.67 -3.01; Zn 58: -0.81 0.11 3.54; O 81: -3.15 -1.67 0.75; O 125: -1.27 3.56 0.40; Zn 61: 1.72 -1.75 2.99; O 135: -0.62 -0.91 -3.76; Zn 66: -2.46 2.88 -1.00; O 133: -0.97 -3.42 -1.70; O 110: -1.20 -3.62 1.12", "atoms": [{"line": "O 1s of atom 80", "is": "a hydroxyl's O", "neighbours_(and_how_many_O_each_metal_has)": "In at 2.08 Å (4 O), In at 2.15 Å (6 O); H at 0.985 Å", "from_the_defect_Å": 0.98, "in_the_perfect_film": "In at 2.02 Å (4 O), In at 2.08 Å (6 O), Zn at 2.14 Å (5 O)", "moved_from_there_Å": 0.22, "initial-state_shift_in_r²SCAN_eV": 0.4, "of_which_the_change_from_the_perfect_film_eV": 1.29, "shift_with_the_hole_eV": {"r²SCAN": 1.09, "LAK": 1.23, "HSE06": 1.12}}, {"line": "Zn 2p of atom 53", "is": "the most changed metal within 4 Å", "neighbours": "O at 1.93, 1.98, 2.01 and 2.04 Å; nearest metal Zn at 3.02 Å", "from_the_defect_Å": 3.02, "in_the_perfect_film": "O at 1.95, 2.03, 2.05, 2.14 and 2.18 Å; nearest metal In at 3.09 Å", "moved_from_there_Å": 0.51, "initial-state_shift_in_r²SCAN_eV": -0.11, "of_which_the_change_from_the_perfect_film_eV": 0.5, "shift_with_the_hole_eV": {"r²SCAN": -0.06, "LAK": -0.09, "HSE06": -0.05}}], "other_atoms_within_4_Å": {"columns": "the atom (and its neighbours), its distance from the defect in Å, its initial-state shift in r²SCAN, and the change in that from the perfect film, in eV", "rows": ["O 97 (InGaZn) 1.74 -0.02 0.47", "Ga 32 (4 O, was 5 O) 2.42 0.04 0.08", "In 1 (4 O) 2.44 0.39 0.45", "O 83 (InGaZn) 2.50 -0.35 -0.01", "In 6 (6 O) 2.66 -0.02 0.26", "Zn 51 (4 O) 2.80 0.00 0.33", "O 70 (GaZn3) 3.11 0.62 0.56", "O 134 (In2Zn2) 3.14 -0.10 0.17", "O 96 (InZn3) 3.20 0.33 0.41", "O 73 (InZn2, was InGaZn2) 3.40 -0.46 -0.52", "In 14 (6 O) 3.43 -0.24 0.25", "O 156 (InGa3) 3.56 0.57 0.18", "O 94 (InGaZn2) 3.57 0.30 0.06", "O 153 (Ga2Zn) 3.62 0.16 -0.02", "Zn 58 (4 O) 3.64 0.12 0.01", "O 81 (GaZn2) 3.64 -0.15 0.24", "O 125 (InZn3) 3.80 -0.35 0.07", "Zn 61 (5 O) 3.87 -0.32 -0.21", "O 135 (In2Zn2) 3.92 0.51 0.16", "Zn 66 (4 O) 3.92 0.25 0.14", "O 133 (In3) 3.94 -0.26 0.12", "O 110 (In3Ga) 3.97 0.23 0.10"]}, "initial-state_shifts_in_r²SCAN_of_the_cell's_90_O_other_than_a_hydroxyl's": {"mean_change_from_the_perfect_film_of_the_14_within_4_Å_eV": 0.14, "greatest_eV": {"here": 0.7, "at_the_same_sites_in_the_perfect_film": 0.9}, "number_over_+0.8_eV": {"here": 0, "at_the_same_sites_in_the_perfect_film": 1}}, "rough_addition_to_the_shifts_beside_the_defect_if_it_were_alone,_with_no_background_or_free_carriers,_as_a_point_charge_in_the_film's_calculated_static_permittivity_eV": 0.2, "mean_seconds_for_one_hole_on_16_vCPUs,_with_the_last_two_starting_from_r²SCAN's_orbitals": {"the start in PBEsol": 266, "r²SCAN": 408, "LAK": 628, "HSE06": 2900}, "run_times": ["r²SCAN ground state, with core levels and field gradients, in VASP, 2 runs (161 to 162 atoms): 550 to 639 s each on 16 vCPUs (AMD EPYC, Intel Xeon).", "single points with a core hole in r²SCAN, then LAK, then HSE06, in VASP, 2 runs (162 atoms): 3,642 to 4,762 s each on 16 vCPUs (AMD EPYC).", "LAK ground state, with core levels and field gradients, in VASP (162 atoms): 866 s on 16 vCPUs (AMD EPYC).", "HSE06 ground state, with core levels and field gradients, in VASP (162 atoms): 2,576 s on 16 vCPUs (Intel Xeon)."]}